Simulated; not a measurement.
{"formula": "Y2FeIr3P4", "space_group": "P-4m2", "property": "Bader charges", "method": {"name": "r²SCAN, with Bader's analysis of the density", "program": "our DFT code", "known_error": "In our tests on over 100 crystals, our DFT code's and VASP's mean charges of an element differed by 0.01 e in the median, and by about 0.3 e at most, in perchlorates, where our DFT code's match a calculation with all the electrons."}, "notes": ["Sites are numbered by element in the order of the structure's list, and are given only where an element's atoms differ by 0.05 e or more.", "A Bader charge is not an oxidation state: in a salt it's usually smaller, and in an alloy it also counts how the atoms share the space.", "Our own script averages the atoms' charges, and gives any maximum of the density on a bond between two like atoms of a non-metal or metalloid to those atoms.", "Electrons between the atoms, as in an electride, count as an atom's unless the density has a maximum there.", "The values leave out spin–orbit coupling.", "The remaining notes are on the crystal's structure and ground state.", "r²SCAN puts the magnetic metals Cr, Fe and Co too low in energy beside many of their compounds, so one that has been made can seem unstable, most of all where that element is among its competing phases.", "r²SCAN can give a metal moments that are too large, or that the real one lacks, and can choose the wrong order."], "values": {"mean_charges_e": {"Y": 1.79, "Fe": 0.41, "Ir": -0.82, "P": -0.38}, "charges_of_unlike_sites_e": {"P1": -0.16, "P2": -0.16, "P3": -0.6}, "mean_basin_volumes_Å3": {"Y": 14.3, "Fe": 12.3, "Ir": 19.4, "P": 15.1}}, "structure": {"cell": {"a": 4.145, "c": 9.298}, "sites": [["Y", "2g", 0, 0.5, 0.259], ["Fe", "1a", 0, 0, 0], ["Ir", "1b", 0.5, 0.5, 0], ["Ir", "2g", 0, 0.5, 0.6147], ["P", "1c", 0.5, 0.5, 0.5], ["P", "1d", 0, 0, 0.5], ["P", "2g", 0, 0.5, 0.8706]], "relaxed_in": "r²SCAN", "starting_structure": "a calculated one from the Alexandria database"}, "ground_state": {"method": "r²SCAN", "program": "our DFT code", "energy_above_hull_meV_per_atom": 83, "magnetic_order": "antiferromagnetic"}, "run_times": {"this_property": ["Our DFT code, r²SCAN single point with Bader charges (20 atoms, 288 k-points, spin-polarised): 45 s on 16 vCPUs (AMD EPYC)."]}}